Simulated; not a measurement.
{"formula": "V3Mo6Cr2", "space_group": "C2/m", "property": "relaxed structure and formation energy", "method": {"name": "r²SCAN", "program": "dft", "known_error": "On magnetic metals in our tests, it missed measured formation enthalpies by 0.08 eV per atom and volumes by 2% on average. Its competing phases and elements may have used any of our builds. Put on one zero, their energies agreed within 0.13 meV per atom in nine of ten, but about one magnetic run in fifty ended in another state."}, "notes": ["A learned potential took the relaxation's first steps, and DFT finished it. No distortion of lower symmetry was looked for, except any that an order of spins or orbitals brings, so the crystal may be unstable against one.", "The hull is built from a list of measured and predicted phases of these elements, in the same method. Most of those were relaxed by a learned potential and then loosely by DFT, which in a few left the potential's cell as it was.", "In our tests the cohesive energies of 22 transition metals missed by 0.4 eV per atom on average, and a compound carries its elements' errors in proportion.", "The states at the Fermi level are averaged over about 0.1 eV.", "A label such as V1 counts that element's sites, in the structure's order.", "The formation energy is relative to bcc V, bcc Mo and antiferromagnetic bcc Cr.", "Our list of phases has no other structure of this formula, so none was compared.", "r²SCAN puts the magnetic metals Cr, Fe and Co too low in energy beside many of their compounds, so one that has been made can seem unstable, most of all where that element is among its competing phases. In our tests, the formation energies of CoSb, Co₂P, Zr₂Co, HfCo₂, FeGe, FeSi and Cr₃Si lay about 0.1 to 0.2 eV per atom above measured ones, but those of Pt's alloys with Cr or Fe (CrPt₃, FePt, FePt₃ and Fe₃Pt) lay about as far below.", "r²SCAN can give a metal moments that are too large, or that the real one lacks, and can choose the wrong order."], "values": {"formation_energy_eV_per_atom": -0.032, "energy_above_hull_meV_per_atom": 75, "cohesive_energy_eV_per_atom": 5.01, "band_gap_eV": 0.0, "states_at_fermi_level_per_eV_per_atom": 0.58, "unenhanced_sommerfeld_coefficient_mJ_per_K2_per_mol_of_atoms": 1.36, "density_g_per_cm3": 8.67, "volume_Å3_per_atom": 14.49, "magnetic_order": "antiferromagnetic", "kind_of_order_is_decided_in_this_method": true, "net_moment_μB_per_formula_unit": 0.0, "dimensions_of_bonding": 3, "is_polar": false, "nearest_neighbours_Å": {"Cr–Cr": 2.5, "V–Mo": 2.6, "Mo–Mo": 2.65}, "neighbours": {"V1": "4 Mo (2 at 2.60 and 2 at 3.04 Å), 8 Cr (4 at 2.62 and 4 at 3.03 Å) and 2 V at 2.67 Å", "V2": "12 Mo (6 at 2.66 to 2.71 and 6 at 3.06 to 3.10 Å) and 2 V at 2.67 Å", "Mo1": "4 V (2 at 2.60 to 2.68 and 2 at 3.04 to 3.07 Å), 6 Mo (2 at 2.65, 2 at 2.67 and 2 at 3.10 Å) and 4 Cr (2 at 2.67 and 2 at 3.07 Å)", "Mo2": "8 Mo (5 at 2.66 to 2.67 and 3 at 3.09 to 3.10 Å) and 6 V (3 at 2.67 to 2.71 and 3 at 3.08 to 3.10 Å)", "Mo3": "8 Mo (2 at 2.65, 3 at 2.67 and 3 at 3.10 Å), 4 V (2 at 2.66 and 2 at 3.06 Å) and 2 Cr at 2.71 and 3.10 Å", "Cr": "4 Cr (1 at 2.50, 2 at 2.67 and 1 at 2.95 Å), 4 V (2 at 2.62 and 2 at 3.03 Å) and 6 Mo (3 at 2.67 to 2.71 and 3 at 3.07 to 3.10 Å)"}, "lowest_mixture_of_other_formulas": [{"formula": "VMo2", "space_group": "I4/mmm", "share_of_atoms": 0.818, "formation_energy_eV_per_atom": -0.131, "structure_is_from": "Alexandria"}, {"formula": "Cr", "share_of_atoms": 0.182}], "energy_above_that_mixture_meV_per_atom": 75}, "structure": {"cell": {"a": 27.618, "b": 4.334, "c": 2.669, "beta": 93.77}, "sites": [["V", "2a", 0, 0, 0], ["V", "4i", 0.1806, 0, 0.4564], ["Mo", "4i", 0.089, 0, 0.7357], ["Mo", "4i", 0.2731, 0, 0.1784], ["Mo", "4i", 0.3648, 0, 0.9125], ["Cr", "4i", 0.4575, 0, 0.6346]], "relaxed_in": "r²SCAN", "before_relaxation": {"source": "a calculated one from the Alexandria database", "space_group": "C2/m", "cell": {"a": 27.44, "b": 4.326, "c": 2.685, "beta": 93.74}, "sites": [["V", "2a", 0, 0, 0], ["V", "4i", 0.1793, 0, 0.4575], ["Mo", "4i", 0.0868, 0, 0.733], ["Mo", "4i", 0.2733, 0, 0.1759], ["Mo", "4i", 0.3665, 0, 0.9028], ["Cr", "4i", 0.4591, 0, 0.6258]]}}, "run_times": {"relaxation_and_ground_state": ["The learned potential PET-OMat, first guess at the structure, which DFT may not use (11 atoms): 8 s on 4 vCPUs (Intel Xeon).", "r²SCAN single point, 5 runs (11 atoms): from 17 s (308 k-points, light settings) to 25 s (320 k-points, light settings) on 4 vCPUs (AMD EPYC), summing to 1.8 min.", "r²SCAN single point, 32 runs: from 12 s (11 atoms, 288 k-points, spin-polarised, light settings) to 70 s (22 atoms, 160 k-points, spin-polarised, light settings) on 16 vCPUs (AMD EPYC), summing to 17 min.", "r²SCAN relaxation, 7 runs: from 14 s (11 atoms, 240 k-points, 6 steps) to 1.7 min (22 atoms, 112 k-points, spin-polarised, 8 steps) on 16 vCPUs (AMD EPYC), summing to 5.7 min.", "r²SCAN single point with band energies (22 atoms, 324 k-points, bands at 214 k-points, spin-polarised): 1.8 min on 16 vCPUs (AMD EPYC).", "Together these used 6.6 vCPU-hours."]}}